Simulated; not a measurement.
{"formula": "HfZr2Zn6", "space_group": "P6/mmm", "property": "plasma frequency and Fermi velocity", "method": {"name": "r²SCAN", "program": "The DFT code and BoltzTraP2 26.3.1", "known_error": "In our tests on 28 metals, its plasma frequencies missed the measured ones by 13% in the median and were mostly too high, most of all in the magnets Fe and FeSn, at 1.7 and 2.6 times the measured."}, "notes": ["BoltzTraP2 interpolated the bands from 132 irreducible k-points. The sums over the Fermi surface are at 300 K, without spin–orbit coupling. The plasma frequency is Drude's, unscreened. All electrons are taken to have one mean free path λ, which isn't calculated. Correlations that make electrons heavier are left out."], "structure": {"cell": {"a": 7.401, "c": 3.195}, "sites": [["Hf", "1a", 0, 0, 0], ["Zr", "2c", "1/3", "2/3", 0], ["Zn", "6k", 0.3325, 0, 0.5]], "relaxed_in": "r²SCAN", "starting_structure": "a calculated one from the Alexandria database"}, "values": {"plasma_frequency_eV": 4.31, "rms_fermi_velocity_1e5_m_per_s": 4.25, "resistivity_times_mean_free_path_1e-16_ohm_m2": 11.9, "lowest_plasma_frequency_eV": 4.2, "highest_plasma_frequency_eV": 4.52, "resistivity_times_mean_free_path_along_best_axis_1e-16_ohm_m2": 10.4, "resistivity_times_mean_free_path_along_worst_axis_1e-16_ohm_m2": 12.9}, "ground_state": {"method": "r²SCAN", "program": "dft", "energy_above_hull_meV_per_atom": 19, "magnetic_order": "none"}, "notes_on_the_results": {"notes": ["The plasma frequency is 4.20 eV in the ab plane and 4.52 along c, with a root mean square of 4.31. On their own k-mesh, these sums have 0.66 states per eV and atom at the Fermi level.", "The resistivity times λ is 12.9 × 10⁻¹⁶ Ω m² in the ab plane and 10.4 along c, with a harmonic mean of 11.9."]}, "run_times": {"this_property": ["r²SCAN single point with band energies, 2 runs (9 atoms, 324 k-points): 16 s (bands at 64 k-points) and 25 s (bands at 132 k-points) on 4 vCPUs (AMD EPYC).", "r²SCAN single point with band energies (9 atoms, 324 k-points, bands at 320 k-points): 13 s on 16 vCPUs (AMD EPYC).", "BoltzTraP2, band interpolation and Boltzmann transport, 2 runs (9 atoms, 7 bands): 4 s (64 irreducible k-points) and 4 s (132 irreducible k-points) on 4 vCPUs (AMD EPYC).", "Together these used 6.7 vCPU-minutes."]}}